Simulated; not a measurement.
{"formula": "Mn2FeAuN", "space_group": "P4/mmm", "property": "Bader charges", "method": {"name": "r²SCAN, with Bader's analysis of the density", "program": "our DFT code", "known_error": "In our tests on over 100 crystals, our DFT code's and VASP's mean charges of an element differed by 0.01 e in the median, and by about 0.3 e at most, in perchlorates, where our DFT code's match a calculation with all the electrons."}, "notes": ["A Bader charge is not an oxidation state: in a salt it's usually smaller, and in an alloy it also counts how the atoms share the space.", "Our own script averages the atoms' charges, and gives any maximum of the density on a bond between two like atoms of a non-metal or metalloid to those atoms.", "Electrons between the atoms, as in an electride, count as an atom's unless the density has a maximum there.", "The values leave out spin–orbit coupling.", "The remaining notes are on the crystal's structure and ground state.", "r²SCAN can give a metal moments that are too large, or that the real one lacks, and can choose the wrong order.", "r²SCAN's large moments on Mn made several metals' volumes over 5% too large in our tests.", "r²SCAN puts the magnetic metals Cr, Fe and Co too low in energy beside many of their compounds, so this crystal's energy above the hull may be too high."], "structure": {"cell": {"a": 4.058, "c": 3.793}, "sites": [["Mn", "2e", 0, 0.5, 0.5], ["Fe", "1a", 0, 0, 0], ["Au", "1c", 0.5, 0.5, 0], ["N", "1b", 0, 0, 0.5]], "relaxed_in": "r²SCAN", "starting_structure": "a calculated one from the Alexandria database"}, "values": {"mean_charges_e": {"Mn": 1.05, "Fe": 0.75, "Au": -1.23, "N": -1.61}, "mean_basin_volumes_Å3": {"Mn": 10.1, "Fe": 10.6, "Au": 22.2, "N": 9.5}}, "ground_state": {"method": "r²SCAN", "program": "our DFT code", "energy_above_hull_meV_per_atom": 27, "magnetic_order": "ferromagnetic"}, "run_times": {"this_property": ["Our DFT code, r²SCAN single point with Bader charges (5 atoms, 1,728 k-points, spin-polarised): 58 s on 4 vCPUs (AMD EPYC)."]}}